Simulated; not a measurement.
{"formula": "La3AgZn2", "space_group": "P4/mmm", "property": "surface energy and work function", "of": {"face": "(0 0 1)", "termination": "half a plane of Ag, with La at 1.97 Å beneath it as cut"}, "method": {"name": "r²SCAN on a slab", "program": "dft", "known_error": "In our r²SCAN tests on four faces of Fe and Ni, work functions were 0.25 to 1.0 eV too low, and Fe's mean surface energy matched measurement; other magnets' are untested."}, "notes": ["The slab was started in the crystal's magnetic order, and no other was tried at the face.", "The surface stress is rough: in our test on one face of a metal, it went from 0.8 to 1.9 N/m with the mesh and the thickness.", "The cut leaves half of one plane on each side, and a face that ends in a whole plane can have very different values.", "The cut breaks 27.9 La–Ag (3.32 Å), 7.0 Ag–Ag (3.79 Å) and 7.0 La–La (3.93 Å) bonds per nm², for the two new faces together.", "The slab is bare and stoichiometric. A learned potential (PET-OMat) chose its cut and starting positions, from which r²SCAN relaxed it. A reconstruction may have been missed, and no other thickness was tried."], "caution": "The crystal's structure or ground state is in some doubt; see the notes after the results.", "structure": {"cell": {"a": 3.789, "c": 11.225}, "sites": [["La", "1a", 0, 0, 0], ["La", "2g", 0, 0, 0.3249], ["Ag", "1d", 0.5, 0.5, 0.5], ["Zn", "2h", 0.5, 0.5, 0.1611]], "relaxed_in": "r²SCAN", "starting_structure": "a calculated one from the Alexandria database", "slab": {"atoms": 12, "thickness_A": 11.2, "surface_cell": {"a": 3.79, "b": 7.58, "gamma": 90.0}}}, "values": {"surface_energy_J_per_m2": 0.97, "work_function_eV": 3.69, "tensile_surface_stress_averaged_over_directions_N_per_m": 0.7, "outer_atoms_move_out_from_slab_middle_A": {"Ag": -0.07}}, "ground_state": {"method": "r²SCAN", "program": "dft", "energy_above_hull_meV_per_atom": 0, "magnetic_order": "ferromagnetic", "kind_of_order_is_decided_in_this_method": false}, "notes_on_the_results": {"notes": ["Another cut of this face gives 0.99 J/m², as the mean of its two sides.", "The remaining notes are on the crystal's structure and ground state.", "The magnetic order is undecided, since the lowest states are too close to rank with confidence. DFT often gives a metal weak moments that the real one lacks, so this one's may not be real."]}, "run_times": {"this_property": ["The learned potential PET-OMat, first guess at the structure, which DFT may not use (6 atoms): 8 s on 4 vCPUs (Intel Xeon).", "The learned potential PET-OMat, screening and relaxations of candidate slabs, 3 runs (at most 96 atoms): from 18 s (1 face) to 2.5 min (14 faces) on 16 vCPUs, summing to 3.8 min.", "r²SCAN relaxation in a fixed cell, 5 runs (spin-polarised, cell with vacuum): from 27 s (6 atoms, 100 k-points, 4 steps) to 8.9 min (36 atoms, 20 k-points, 5 steps) on 16 vCPUs, summing to 21 min.", "r²SCAN single point, 9 runs (spin-polarised): from 23 s (6 atoms, 1,350 k-points) to 3.8 min (18 atoms, 75 k-points, cell with vacuum) on 16 vCPUs, summing to 17 min.", "r²SCAN single point (6 atoms, 225 k-points, spin-polarised, cell with vacuum): 91 s on 4 vCPUs (Intel Xeon).", "Together these used 11 vCPU-hours.", "These runs were for 5 cuts of its faces together."]}}